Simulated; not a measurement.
{"material": "amorphous Mg₃₁Al₃₀Si₂₆B₁₃ oxide", "family": "silicate glasses and oxynitrides", "design": {"base": "Si", "second": "B", "second_percent": 13, "third": "Al", "third_percent": 30, "fourth": "Mg", "fourth_percent": 31, "nitrogen": 0}, "nominal_atomic_percent": {"Al": 12.12, "B": 5.25, "Mg": 12.53, "O": 59.6, "Si": 10.51}, "method": "The learned potential PET-MAD-S 1.6 cooled 6 melts of about 102 atoms (starting temperature 3600 to 4400 K) at 99 to 120 K/ps, with its pressure corrected to DFT's, to 45% of their starting temperature, and then to 300 K in a few ps. r²SCAN+rVV10 then relaxed each glass's atoms and volume at 0 K. Springs kept the hot anions from pairing. So fast a quench leaves more disorder than a real glass has, and the composition may really crystallise or unmix. VASP then calculated the cells in r²SCAN+rVV10 at one k-point, without spin. A cell counts as relaxed if no force is over 0.15 eV/Å. A learned potential proposes how the ions follow a strain or a field, and directions in which it slides are pinned. That can leave one cell's modulus a fifth too high. The moduli are Voigt's averages, an upper bound. Neighbours are counted within 1.32 times the cation's usual distance to its three nearest anions, and their means are over the cations. The mean bond length averages each kind of bond's median. The formation energy is from the elements' crystals and molecules, whose runs had their own cutoff and k-meshes, with no correction. The electrons' responses are plain r²SCAN's. The spectrum is of independent electrons on a finer mesh, with the empty bands raised by HSE06's shift. Tauc's line is fitted where α is 30,000 to 200,000 per cm, and no gap is given where it ends well below the cells' lowest transitions. The index is at 633 nm, from ε∞ in a finite field, with that spectrum's dispersion.", "check_against_measurements": {"summary": "Against measurements on dense films and bulk glasses of oxides and oxynitrides, this method's mean error, and its root-mean-square error in a change, were: density 1% low and 5% (45 cases); Young's modulus 18% low and 21% (29 cases); index 1% high and 3% (34 cases); dielectric constant κ 3% low and 37% (76 cases); Tauc gap 13% low and 23% (31 cases, and 1 with no value). Over amorphous materials of all sorts, they were 1% high and 2% for 50 bond lengths, and 1% high and 13% for 53 coordination numbers. No formation energy or thermal conductivity was compared.", "properties": {"density": {"bar": "met", "least_change_taken_as_resolved": "12%"}, "Young's modulus": {"bar": "missed, with an error in a change of 21% (23% among films), against a bar of 11% and 64% for predicting no change", "least_change_taken_as_resolved": "26%"}, "refractive index": {"bar": "missed, with an error in a change of 4.1% among films, against a bar of 3.5% and 19% for predicting no change", "least_change_taken_as_resolved": "7%"}, "dielectric constant κ": {"bar": "missed, with an error in a change of 37% (45% among films), against a bar of 15% and 90% for predicting no change", "least_change_taken_as_resolved": "57%"}, "Tauc gap": {"bar": "missed, with an error in a change of 23%, against a bar of 9% and 39% for predicting no change", "least_change_taken_as_resolved": "26%"}, "mean bond length": {"bar": "missed, with an error in a change of 2.7% among films, against a bar of 2% and 22% for predicting no change", "least_change_taken_as_resolved": "4%"}, "mean coordination number": {"bar": "missed, with an error in a change of 13% (15% among films), against a bar of 10% and 69% for predicting no change", "least_change_taken_as_resolved": "17%"}}}, "density_g_per_cm3": {"mean": 2.72, "standard_error": 0.038, "cells": 6}, "youngs_modulus_gpa": {"mean": 95.551, "standard_error": 4.575, "cells": 6}, "refractive_index": {"mean": 1.596, "standard_error": 0.009, "cells": 4}, "static_dielectric_constant": {"mean": 7.234, "standard_error": 0.108, "cells": 4}, "tauc_gap_ev": {"mean": 5.866, "standard_error": 0.107, "cells": 4}, "mean_coordination": {"mean": 4.248, "standard_error": 0.05, "cells": 6}, "mean_bond_length_angstrom": {"mean": 1.804, "standard_error": 0.008, "cells": 6}, "formation_energy_ev_per_atom": {"mean": -2.991, "standard_error": 0.006, "cells": 6}, "reuss_lower_bound_on_youngs_modulus_gpa": 85.677, "neighbours": {"Al": {"O": {"number": 4.297, "median_distance_angstrom": 1.784}}, "B": {"O": {"number": 3.062, "median_distance_angstrom": 1.379}}, "Mg": {"O": {"number": 4.908, "median_distance_angstrom": 2.052}}, "O": {"Al": {"number": 0.876, "median_distance_angstrom": 1.784}, "B": {"number": 0.27, "median_distance_angstrom": 1.379}, "Mg": {"number": 1.028, "median_distance_angstrom": 2.052}, "Si": {"number": 0.705, "median_distance_angstrom": 1.629}}, "Si": {"O": {"number": 4.0, "median_distance_angstrom": 1.629}}}, "spectrum": {"note": "Near and below the gap it includes the defect states that so fast a quench leaves.", "photon_energy_ev": [4.9, 5.4, 5.9, 6.4, 6.9, 7.4, 7.9, 8.4, 8.9], "epsilon_2": [0.0, 0.003, 0.018, 0.068, 0.167, 0.332, 0.514, 0.7, 0.918]}, "notes_on_the_results": {"remarks": ["HSE06's highest filled and lowest empty levels at Γ, which may be a defect's, lie 5.41, 5.79, 5.17, 5.76 eV apart in the cells. It puts the six levels on each side of the gap 1.15 eV further apart, on average, than r²SCAN does.", "Tauc's line is fitted to the cells' mean r²SCAN spectrum of independent electrons, raised by that much, where α is 30,000 to 200,000 cm⁻¹. α first reaches 10,000 cm⁻¹ at 6.30 eV and 100,000 cm⁻¹ at 7.80 eV.", "The cells' own indices are 1.588, 1.623, 1.582, 1.591, and those cells' mean density is 2.752 g/cm³."]}, "run_times": ["melt and quench on the learned potential PET-MAD-S 1.6 (with VASP's single points, to correct its pressure), 6 runs (97 to 104 atoms): 5,307 to 8,436 s each on 4 vCPUs (AMD EPYC, Intel Xeon).", "r²SCAN+rVV10 relaxation in VASP, 6 runs (97 to 104 atoms): 204 to 555 s each on 16 vCPUs (AMD EPYC, Intel Xeon).", "r²SCAN response to a field in VASP, 4 runs (97 to 104 atoms): 877 to 1,299 s each on 16 vCPUs (AMD EPYC).", "r²SCAN+rVV10 force constants in VASP, 4 runs (97 to 104 atoms): 390 to 563 s each on 16 vCPUs (AMD EPYC, Intel Xeon).", "r²SCAN+rVV10 elastic constants in VASP, 6 runs (97 to 104 atoms): 595 to 1,580 s each on 16 vCPUs (AMD EPYC, Intel Xeon).", "HSE06 levels in VASP, 4 runs (97 to 104 atoms): 91 to 137 s each on 16 vCPUs (AMD EPYC).", "r²SCAN optical spectrum in VASP, 4 runs (97 to 104 atoms): 376 to 820 s each on 16 vCPUs (AMD EPYC, Intel Xeon)."]}